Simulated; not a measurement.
{"formula": "ZrTi2Nb", "space_group": "Pmma", "property": "optical response and colour of a metal", "method": {"name": "r²SCAN", "program": "dft", "known_error": "In our tests on 21 metals, its reflectance near 633 nm missed the measured one by 4 percentage points in the median, but by 19 to 28 in copper, TiN and AuAl₂, and in an earlier test by 38 in VN."}, "notes": ["The spectrum is that of independent particles, without local fields or spin–orbit coupling. The free electrons' damping isn't calculated, but taken as 0.1 eV. The transitions between bands are smeared by 0.1 eV, and their lifetimes, which would smooth peaks and dips, are left out.", "A reflectance is a flat surface's at normal incidence, and the colour is that of its mirror reflection in daylight. They and ε are means over polarisations. The film is free-standing and has that mean ε, and the sunlight is AM1.5G. The sphere is far smaller than the wavelength, and a value for a range is a mean over photon energy. The dip is the lowest clear local minimum from 390 to 750 nm, and its place is only rough.", "The lowest plasmon is taken as the first energy at which ε₁ rises through zero with an ε₂ under 2, or under 5 if that zero is sharp. The strongest peak of energy loss can lie far higher. Over 8 eV ε₁ often grazes zero, so the plasmon can be many eV wide, and another zero could have counted. Its energy hasn't been tested against measurement."], "values": {"unscreened_plasma_energy_of_free_electrons_eV": 3.44, "least_unscreened_plasma_energy_over_polarisations_eV": 2.6, "polarisation_of_plasmon_and_onset": "along b", "lowest_plasmon_eV": 9.66, "interband_onset_eV": null, "reflectance_percent": {"450 nm": 54, "550 nm": 58, "633 nm": 62, "650 nm": 62}, "permittivity_at_633_nm": {"ε1": -6.2, "ε2": 25}, "dip_in_reflectance": {"wavelength_nm": 430, "reflectance_percent": 53}, "interband_ε2": {"0.5 eV": 83, "0.75 eV": 78, "1 eV": 60, "1.25 eV": 44, "1.5 eV": 32, "2 eV": 24, "3 eV": 18, "5 eV": 9.7}, "plasmonic_quality_−ε1/ε2_at_633_nm": 0.25, "colour_CIELAB": {"L*": 81, "a*": 2, "b*": 4, "C*": 5}, "sunlight_absorbed_by_an_opaque_piece_percent": 36, "daylight_through_a_10_nm_film_percent": 20, "width_of_hyperbolic_range_eV": 0.0, "absorption_of_a_small_sphere_in_water_um2_per_um3": {"400 to 700 nm": 13, "700 to 1350 nm": 3.8}, "mean_interband_ε2_from_800_to_2500_nm": 59}, "structure": {"cell": {"a": 6.709, "b": 3.406, "c": 6.657}, "sites": [["Zr", "2e", 0.25, 0, 0.0029], ["Ti", "4j", 0.0293, 0.5, 0.7143], ["Nb", "2e", 0.25, 0, 0.4533]], "relaxed_in": "r²SCAN", "starting_structure": "a calculated one from the Alexandria database"}, "ground_state": {"method": "r²SCAN", "program": "dft", "energy_above_hull_meV_per_atom": 52, "magnetic_order": "none"}, "notes_on_the_results": {"notes": ["The free electrons' plasma energy is 3.44 eV (3.2 along a, 4.3 along b and 2.6 along c). The plasmon is given for light polarised along b, where the crystal conducts best. That polarisation's ε₁ first rises through zero at 2.96 eV, but with an ε₂ of 16 that is too damped to count as a plasmon. The lowest zero that is sharp, or has little loss, is the plasmon at 9.66 eV.", "For light polarised along b, the ε₂ of the transitions between bands is already over 1 at 0.3 eV, the lowest energy that is looked at, so no onset is given. A clear window, in which it stays under 1 just above the plasmon, is looked for only where the plasmon lies under 5 eV.", "At 633 nm, depending on the polarisation, it reflects 61% along a, 59% along b and 65% along c, a contrast of 7 points by the unrounded values.", "The absorption of a small sphere of it in water has no strong, clear peak between 0.5 and 5 eV, but rises to 48 μm² per μm³ by 5 eV. The sphere's plasmon needs ε₁ near −3.5 and a small ε₂.", "From 0.3 eV, the lowest energy that is looked at, to 1.15 eV, ε₁ is negative for one polarisation and positive for another, and that is the widest of several such stretches. But to count as hyperbolic it has to be larger in size than ε₂ in both, and no such range is 0.05 eV wide. Within that stretch it comes nearest at 0.42 eV, where ε is −13 + 130i along a, −49 + 101i along b and 37 + 77i along c."]}, "run_times": {"this_property": ["r²SCAN single point with independent-particle optics (8 atoms, 400 k-points, 200-point k-mesh for the optics, 135 bands, k·p interpolation between the k-points): 67 s on 4 vCPUs (AMD EPYC)."]}}